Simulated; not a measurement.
{"formula": "PbGaTeO6", "space_group": "P-31c", "property": "electric field gradients and quadrupole couplings", "method": {"name": "r²SCAN", "program": "dft", "known_error": "In our tests on 74 crystals, 83 quadrupole couplings of various elements lay typically 10% from the measured ones, and within 25% four times in five, though small ones can be far off."}, "notes": ["The gradients are for atoms at rest. Vzz is the tensor's principal value of largest size. A coupling is the size of eQVzz/h, for the isotope's tabulated quadrupole moment Q (Stone, IAEA, INDC(NDS)-0833, 2021).", "Spin–orbit coupling is left out, which can move the gradients at and beside Pb and Te. In our tests it moved some heavy elements' by next to nothing, and Bi's in Bi₂Se₃ by over half.", "We haven't compared a gradient at Pb with measurement, so the known error doesn't cover it."], "caution": "Some of these results are doubtful; see the notes after them.", "structure": {"cell": {"a": 5.179, "c": 9.881}, "sites": [["Pb", "2b", 0, 0, 0], ["Ga", "2c", "1/3", "2/3", 0.25], ["Te", "2d", "2/3", "1/3", 0.25], ["O", "12i", 0.0068, 0.3731, 0.6423]], "relaxed_in": "r²SCAN", "starting_structure": "a calculated one from the Alexandria database"}, "values": {"sites": {"Pb": {"Vzz_1e21_V_per_m2": -6.71, "asymmetry": 0.0}, "Ga": {"Vzz_1e21_V_per_m2": 2.46, "asymmetry": 0.0, "Vzz_axis": "along c", "isotope": "69Ga", "quadrupole_coupling_size_MHz": 10.2, "highest_NQR_line_MHz": 5.09}, "Te": {"Vzz_1e21_V_per_m2": 4.01, "asymmetry": 0.0}, "O": {"Vzz_1e21_V_per_m2": -11.3, "asymmetry": 0.81, "isotope": "17O", "quadrupole_coupling_size_MHz": 6.99, "highest_NQR_line_MHz": 1.91}}}, "ground_state": {"method": "r²SCAN", "program": "dft", "energy_above_hull_meV_per_atom": 33, "magnetic_order": "none"}, "notes_on_the_results": {"notes": ["By Löwdin's projections, Ga's p orbital along the axis of Vzz holds 0.42 electrons, and the two across it 0.44 each on average. These counts move charge from anions to cations, so they compare only between sites with like neighbours, and to about 0.03 electron. In our tests an imbalance of under 0.2 electron followed the gradient poorly.", "At Pb, Te and O, a coarser mesh of k-points may change the gradient by up to a quarter, or by 0.04 × 10²¹ V/m² where it is small.", "Where the asymmetry is near 1, Vzz's sign and axis say little.", "The remaining notes are on the crystal's structure and ground state.", "By the formula's charges, its Te has a partly filled s shell, so in the real crystal those ions may split into two valences and open a gap. In our tests BaBiO₃, SrBiO₃ and BiO₂ were metals with one Bi site, but had gaps in lower forms with two."]}, "run_times": {"this_property": ["r²SCAN single point with electric field gradients, 2 runs (18 atoms): 11 s (500 k-points) and 17 s (1,008 k-points) on 16 vCPUs (Intel Xeon).", "r²SCAN single point (18 atoms, 500 k-points): 7 s on 16 vCPUs (AMD EPYC).", "Together these used 9.3 vCPU-minutes."]}}